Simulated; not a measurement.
{"formula": "Ga2Si2O7", "space_group": "P2_1/c", "property": "surface energy and band edges", "of": {"face": "(1 0 0)", "termination": "O, with Ga at 0.26 Å, O at 0.49 Å and Si at 1.17 Å beneath it as cut"}, "method": {"name": "r²SCAN on a slab, with HSE06 for the band edges that are marked so", "program": "dft", "known_error": "In our tests on ten faces, ionisation energies were on average 0.4 eV off in HSE06 and 0.8 in r²SCAN, and up to 1.1 and 1.7 too low (MgO), and seven faces' affinities 0.3 and 0.4 eV off on average, and up to 0.9 and 1.2; the surface energy is untested."}, "notes": ["The band edges are the crystal's own, and leave out the face's states in the gap.", "The cut breaks 15.4 Ga–O (1.91 to 2.05 Å) bonds per nm², for the two new faces together.", "The slab is bare and stoichiometric. A learned potential (PET-OMat) chose its cut and starting positions, from which r²SCAN relaxed it, with its middle held. A reconstruction may have been missed.", "The remaining notes are on the crystal's structure and ground state.", "The gap in r²SCAN is typically 20 to 30% too narrow, by our tests."], "caution": "Some of these results are doubtful; see the notes after them.", "structure": {"cell": {"a": 4.74, "b": 9.414, "c": 5.525, "beta": 102.31}, "sites": [["Ga", "4e", 0.3486, 0.1823, 0.6462], ["Si", "4e", 0.152, 0.6014, 0.3321], ["O", "2a", 0, 0, 0], ["O", "4e", 0.1029, 0.2091, 0.3102], ["O", "4e", 0.2991, 0.5085, 0.1506], ["O", "4e", 0.4044, 0.7018, 0.502]], "relaxed_in": "r²SCAN", "starting_structure": "a calculated one from the Alexandria database", "slab": {"atoms": 110, "thickness_A": 23.2, "surface_cell": {"a": 5.53, "b": 9.41, "gamma": 90.0}}}, "values": {"surface_energy_J_per_m2": 0.81, "ionisation_energy_eV": 9.03, "electron_affinity_eV": 4.41, "ionisation_energy_hse06_eV": 9.93, "electron_affinity_hse06_eV": 4.1, "gap_at_face_eV": 3.96, "filled_surface_states_above_valence_top_eV": 0.66, "tensile_surface_stress_averaged_over_directions_N_per_m": 1.5, "outer_atoms_move_out_from_slab_middle_A": {"O": 0.16}}, "ground_state": {"method": "r²SCAN", "program": "dft", "energy_above_hull_meV_per_atom": 32, "magnetic_order": "none"}, "notes_on_the_results": {"notes": ["Relaxing forms new Si–O bonds of 1.64 Å.", "It moves Ga atoms by up to 1.5 Å, so the values are of a face that has rearranged, and may no longer end as it was cut.", "The surface stress isn't converged with thickness: a thinner slab gives 0.8 N/m.", "The remaining notes are on the crystal's structure and ground state.", "Learned potentials relaxed some other structures of this formula and put them higher, and DFT didn't calculate them, so one may still be lower."]}, "run_times": {"this_property": ["The learned potential PET-OMat, first guess at the structure, which DFT may not use (22 atoms): 10 s on 4 vCPUs (Intel Xeon).", "The learned potential PET-OMat, screening and relaxations of candidate slabs, 4 runs: from 2.1 min (at most 128 atoms, 1 face) to 8.7 min (at most 128 atoms, 13 faces) on 16 vCPUs, summing to 24 min.", "r²SCAN relaxation in a fixed cell, 6 runs (cell with vacuum): from 19 s (66 atoms, 6 k-points, 7 steps) to 87 s (132 atoms, 4 k-points, 6 steps) on 16 vCPUs, summing to 4.7 min.", "r²SCAN single point, 5 runs: from 12 s (22 atoms, 72 k-points) to 63 s (44 atoms, 45 k-points) on 4 vCPUs, summing to 2.9 min.", "r²SCAN single point, 7 runs (cell with vacuum): from 17 s (66 atoms, 6 k-points) to 53 s (132 atoms, 9 k-points) on 16 vCPUs (AMD EPYC), summing to 3.6 min.", "r²SCAN single point with band energies, 3 runs (cell with vacuum): from 76 s (110 atoms, 12 k-points, bands at 18 k-points) to 2.0 min (132 atoms, 9 k-points, bands at 14 k-points) on 16 vCPUs (AMD EPYC), summing to 4.6 min.", "r²SCAN single point with band energies, 2 runs (22 atoms, bands at 1 k-point): 11 s (24 k-points) and 12 s (40 k-points) on 4 vCPUs (AMD EPYC).", "HSE06 single point with band energies (22 atoms, 24 k-points, bands at 3 k-points): 34 s on 16 vCPUs (AMD EPYC).", "HSE06 single point, 2 runs (cell with vacuum): 3.2 min (44 atoms, 9 k-points) and 22 min (66 atoms, 6 k-points) on 16 vCPUs (AMD EPYC).", "HSE06 single point (88 atoms, 4 k-points, cell with vacuum): 26 min on 32 vCPUs (AMD EPYC).", "Together these used 31 vCPU-hours.", "These runs were for 3 cuts of its faces together."]}}